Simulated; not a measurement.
{"formula": "YAgOTe", "space_group": "P4/nmm", "property": "Seebeck coefficient against doping and temperature", "of": {"carriers": "holes"}, "method": {"name": "Boltzmann equation at a constant relaxation time, on r²SCAN's bands with spin–orbit coupling", "program": "The DFT code and BoltzTraP2 26.3.1", "known_error": "In our only tests with gaps over 1 eV in r²SCAN, on three oxides and TiCoSb, whose gaps reach 2.2 eV, it fell short of all 14 measured coefficients, typically by a third. Our checks add no k-points between the lines that a note describes, so a value can occasionally be off by several times what they show, above all where many bands cross near an edge, as in a supercell."}, "notes": ["Each mass is that of one parabolic band with as many holes and the same conductivity or Seebeck coefficient.", "The values without an axis are for grains of all orientations side by side.", "While one sign of carrier conducts, the coefficient depends on how the relaxation time changes with energy, and not on its length. The second set of values has scattering in proportion to the density of states, which in doped crystals missed measurements by more, nearly always falling short, and sometimes had the wrong sign.", "The highest power factor is sought among the dopings of 10¹⁷ to 10²¹ per cm³ that give the coefficient the carriers' own sign, and leave the Fermi level within 0.5 eV of the gap.", "Doping only moves the Fermi level in the static crystal's bands, which is crude at 10²¹ per cm³. Phonon drag and polarons are left out, and whether the crystal can be so doped or so heated isn't calculated.", "The remaining notes are on the crystal's structure and ground state.", "r²SCAN puts Cu's and Ag's filled d levels too high, so such a compound's gap is typically 0.6 to 1.1 eV too narrow, and can close.", "With spin–orbit coupling a gap in r²SCAN is usually too narrow, so it needn't be nearer the real one than the gap without."], "values": {"net_doping_per_cm3": [1e+18, 1e+19, 1e+20, 1e+21], "seebeck_coefficient_microvolt_per_K": {"300 K": [438, 254, 154, 72], "600 K": [635, 441, 268, 119], "900 K": [716, 519, 327, 149]}, "seebeck_coefficient_with_scattering_by_density_of_states_microvolt_per_K": {"300 K": [349, 160, 24, 42], "600 K": [478, 283, 117, 79], "900 K": [577, 380, 200, 107]}, "seebeck_coefficient_by_axis_microvolt_per_K": {"a": {"300 K": [439, 255, 156, 75], "600 K": [639, 444, 272, 122], "900 K": [720, 523, 331, 152]}, "c": {"300 K": [427, 242, 142, 15], "600 K": [588, 393, 218, 35], "900 K": [644, 447, 254, 57]}}, "conductivity_over_relaxation_time_1e18_per_ohm_m_s": {"300 K": [0.057, 0.55, 4.6, 42], "600 K": [0.046, 0.46, 4.4, 40], "900 K": [0.042, 0.41, 4.1, 38]}, "conductivity_over_relaxation_time_by_axis_1e18_per_ohm_m_s": {"a": {"300 K": [0.079, 0.76, 6.4, 59], "600 K": [0.064, 0.64, 6.1, 57], "900 K": [0.059, 0.59, 5.8, 55]}, "c": {"300 K": [0.015, 0.14, 1.1, 6.7], "600 K": [0.0095, 0.094, 0.84, 4.8], "900 K": [0.0065, 0.064, 0.6, 3.6]}}, "undoped_seebeck_coefficient_microvolt_per_K": {"900 K": 223}, "undoped_seebeck_coefficient_with_scattering_by_density_of_states_microvolt_per_K": {"900 K": 481}, "undoped_seebeck_coefficient_by_axis_microvolt_per_K": {"a": {"900 K": 568}, "c": {"900 K": -890}}, "undoped_conductivity_over_relaxation_time_1e18_per_ohm_m_s": {"900 K": 0.00053}, "undoped_conductivity_over_relaxation_time_by_axis_1e18_per_ohm_m_s": {"a": {"900 K": 0.00061}, "c": {"900 K": 0.00037}}, "undoped_carriers_of_each_sign_per_cm3": {"900 K": 7700000000000000.0}, "fermi_level_below_the_valence_band_top_eV": {"300 K": [-0.06, 0.01, 0.1, 0.24], "600 K": [-0.21, -0.09, 0.04, 0.22], "900 K": [-0.39, -0.21, -0.03, 0.2]}, "conductivity_mass_in_electron_masses": {"300 K": [0.49, 0.51, 0.61, 0.68], "600 K": [0.61, 0.62, 0.64, 0.71], "900 K": [0.68, 0.68, 0.69, 0.75]}, "seebeck_mass_in_electron_masses": {"300 K": [0.65, 0.7, 1.4, 2.5], "600 K": [1.5, 1.5, 1.8, 2.2], "900 K": [1.9, 1.9, 2.0, 2.0]}, "highest_power_factor_over_relaxation_time_1e10_W_per_m_K2_s": {"300 K": 24, "600 K": 58, "900 K": 85}, "doping_at_that_power_factor_per_cm3": {"300 K": 5e+20, "600 K": 7e+20, "900 K": 9e+20}, "seebeck_coefficient_at_that_power_factor_microvolt_per_K": {"300 K": 104, "600 K": 142, "900 K": 161}, "gap_of_these_bands_eV": 1.62}, "structure": {"origin_choice": 2, "cell": {"a": 4.04, "c": 10.012}, "sites": [["Ag", "2a", 0.75, 0.25, 0], ["Y", "2c", 0.25, 0.25, 0.3954], ["O", "2b", 0.75, 0.25, 0.5], ["Te", "2c", 0.25, 0.25, 0.7903]], "relaxed_in": "r²SCAN", "starting_structure": "a calculated one from the Alexandria database"}, "ground_state": {"method": "r²SCAN", "program": "dft", "energy_above_hull_meV_per_atom": 36, "magnetic_order": "none"}, "notes_on_the_results": {"notes": ["The bands have a gap of 1.62 eV, against a gap of 1.78 eV without spin–orbit coupling.", "Within 0.3 eV of their top, the valence bands have maxima at Γ (one valley).", "The sums count the calculated bands' states within 1.2 eV of the band edges, with BoltzTraP2's limit on the Fermi function's argument (fd._FD_XMAX) set to 60. For the second set, our script finds the mean squared velocity at each energy in bins of 0.005 meV, on up to eight randomly shifted k-meshes.", "BoltzTraP2 interpolated the bands from 1,152 k-points that symmetry leaves distinct, and misses further points near the edges by about 1 meV. The crystal's lattice planes lie up to 10.0 Å apart, so each k-point near a band edge was put on a line of 16 across the zone, at right angles to those planes. As a check, the sums were repeated with lines of half as many, and with a Fourier series that is smoother from one line to the next, each time with other random shifts. That changes the given tables of Seebeck coefficients and conductivities by 1% or less, with a coefficient's size taken as at least 86 μV/K and at most 500.", "The undoped values hang on the gap, and the coefficient above all on the assumption that electrons and holes have the same relaxation time. At 900 K they hold only for a perfect crystal, since a real one's defects can outnumber so few carriers. At 300 and 600 K so few carriers cross the gap that they aren't given."]}, "run_times": {"this_property": ["r²SCAN+SOC single point with band energies, 3 runs (8 atoms, 64 k-points): from 13 s (bands at 40 k-points) to 31 s (bands at 176 k-points) on 16 vCPUs, summing to 58 s.", "r²SCAN+SOC single point with band energies, 4 runs (8 atoms, 64 k-points): from 2.6 min to 3.7 min (both of those: bands at 208 k-points) on 4 vCPUs (Intel Xeon), summing to 13 min.", "BoltzTraP2, band interpolation and Boltzmann transport, 3 runs (8 atoms, 7 bands): from 16 s (607 irreducible k-points) to 20 s (1,152 irreducible k-points) on 4 vCPUs (AMD EPYC), summing to 53 s.", "BoltzTraP2, band interpolation and search for valleys (8 atoms, 7 bands, 328 irreducible k-points): 2 s on 4 vCPUs (AMD EPYC).", "Together these used 72 vCPU-minutes."]}}